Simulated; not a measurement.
{"formula": "AgAlTe2", "space_group": "I-42d", "property": "core-level binding energy in X-ray photoemission", "of": {"line": "Ag 3d5/2"}, "method": {"name": "HSE06 without the valence electrons' spin–orbit coupling, with a core electron taken out of one atom in a supercell of 64 atoms, and the valence electrons relaxed (ΔSCF)", "program": "dft", "known_error": "In our tests without moments, this calculation in HSE06 put 15 measured lines of elements past Ti too low by 0.4 to 2.8 eV, so only differences between one element's crystals should be set against measurements."}, "notes": ["The hole leaves the supercell charged. The DFT code adds 0.22 eV for its periodic images, with the electrons' permittivity of 7.5 to 7.7 that it gives in r²SCAN.", "Counted from the valence band's top, an energy tells as much of that top as of the atom's charge, and a spectrum that is counted from the Fermi level would lie higher.", "If the valence band's top is mainly of the p states of Te, spin–orbit coupling would raise it, and the energy with it, by tenths of an eV.", "The energies are the calculation's own, with no measured line to set their scale. In the supercell, the DFT code's search for a lower state of the electrons was off. Satellites, vibrations and surfaces are left out.", "The remaining notes are on the crystal's structure and ground state.", "r²SCAN+rVV10 puts Cu's and Ag's filled d levels too high, so such a compound's gap is typically 0.6 to 1.1 eV too narrow, and can close.", "With spin–orbit coupling a gap in r²SCAN+rVV10 is usually too narrow, so it needn't be nearer the real one than the gap without."], "structure": {"cell": {"a": 6.344, "c": 12.019}, "sites": [["Ag", "4a", 0, 0, 0], ["Al", "4b", 0, 0, 0.5], ["Te", "8d", 0.2706, 0.25, 0.125]], "relaxed_in": "r²SCAN+rVV10", "starting_structure": "a measured one from the Crystallography Open Database"}, "values": {"binding_energy_from_the_valence_band_top_eV": 365.55, "counted_from": "the valence band's top"}, "ground_state": {"method": "r²SCAN+rVV10", "program": "dft", "energy_above_hull_meV_per_atom": 0, "magnetic_order": "none"}, "notes_on_the_results": {"notes": ["The same calculation in plain r²SCAN gives 368.09 eV. Part of that difference is the core's own, and alike in all of the element's crystals."]}, "run_times": {"this_property": ["HSE06 single point (8 atoms, 72 k-points): 32 s on 16 vCPUs (AMD EPYC).", "r²SCAN DFPT permittivity and Born charges with their ground state (8 atoms, 75 k-points, 6×6×6 k-mesh for the density and further k-points of its own for the field's response): 39 s on 16 vCPUs (Intel Xeon).", "pydefect, image-charge correction: 1 s on 4 vCPUs (AMD EPYC).", "HSE06 ΔSCF core-level binding energy from a ground state and a spin-polarised core-hole run (64 atoms, 9 k-points): 35 min on 32 vCPUs (AMD EPYC).", "r²SCAN+rVV10 single point (8 atoms, 72 k-points): 8 s on 4 vCPUs (AMD EPYC).", "r²SCAN single point (8 atoms, 72 k-points): 7 s on 4 vCPUs (AMD EPYC).", "r²SCAN ΔSCF core-level binding energy from a ground state and a spin-polarised core-hole run (64 atoms, 9 k-points): 3.0 min on 16 vCPUs (AMD EPYC).", "Together these used 20 vCPU-hours."]}}